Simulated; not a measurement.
{"formula": "Rb6MnI8", "space_group": "R-3", "property": "electric field gradients and quadrupole couplings", "method": {"name": "r²SCAN+U+rVV10 (U = 1.7 eV on Mn)", "program": "dft", "known_error": "In our tests on 74 crystals, none a known magnet or with a U, 83 quadrupole couplings lay typically 10% from the measured ones, but small ones can be far off, and in four salts with nearly degenerate d orbitals Fe's Mössbauer splittings were mostly 1.6 to 3 times too large."}, "notes": ["The gradients are for atoms at rest. Vzz is the tensor's principal value of largest size. A coupling is the size of eQVzz/h, for the isotope's tabulated quadrupole moment Q (Stone, IAEA, INDC(NDS)-0833, 2021). A site's number counts its element's sites in the structure's order.", "Spin–orbit coupling is left out, which can move the gradients at and beside I. In our tests it moved some heavy elements' by next to nothing, and Bi's in Bi₂Se₃ by over half.", "The gradients are those of the magnetic state, whose order, uneven filling of the orbitals or slight distortion can give a site a gradient or an asymmetry that the structure's symmetry forbids. Where it makes a site's atoms differ, the largest is given. An NQR line leaves out the hyperfine field of that order, which would split it.", "The remaining notes are on the crystal's structure and ground state.", "In our tests on five chlorides and bromides, the gap in r²SCAN with a U was up to 1.5 eV too narrow.", "With spin–orbit coupling a gap in r²SCAN+U+rVV10 is usually too narrow, so it needn't be nearer the real one than the gap without.", "r²SCAN+U+rVV10 can choose the wrong magnetic order, or give one to a crystal that really has none."], "caution": "Some of these results are doubtful; see the notes after them.", "values": {"sites": {"Rb": {"Vzz_1e21_V_per_m2": -1.29, "asymmetry": 0.97, "isotope": "87Rb", "quadrupole_coupling_size_MHz": 4.18, "highest_NQR_line_MHz": 2.39}, "Mn": {"Vzz_1e21_V_per_m2": 0.0}, "I1": {"Vzz_1e21_V_per_m2": 2.66, "asymmetry": 0.0, "Vzz_axis": "along c", "isotope": "127I", "quadrupole_coupling_size_MHz": 44.2, "highest_NQR_line_MHz": 13.3}, "I2": {"Vzz_1e21_V_per_m2": 20.0, "asymmetry": 0.21, "Vzz_axis": "towards a neighbouring Mn", "isotope": "127I", "quadrupole_coupling_size_MHz": 333, "highest_NQR_line_MHz": 99.0}}}, "structure": {"cell": {"a": 10.521, "c": 20.816}, "sites": [["Rb", "18f", 0.0186, 0.4067, 0.9197], ["Mn", "3a", 0, 0, 0], ["I", "6c", 0, 0, 0.3457], ["I", "18f", 0.0085, 0.2355, 0.082]], "relaxed_in": "r²SCAN+U+rVV10 (U = 1.7 eV on Mn)", "starting_structure": "a calculated one from the Alexandria database"}, "ground_state": {"method": "r²SCAN+U+rVV10", "program": "dft", "energy_above_hull_meV_per_atom": 31, "magnetic_order": "ferromagnetic", "kind_of_order_is_decided_in_this_method": false}, "notes_on_the_results": {"notes": ["By Löwdin's projections, I1's p orbital along the axis of Vzz holds 1.93 electrons, and the two across it 1.92 each on average; I2's p orbital along the axis of Vzz holds 1.83 electrons, and the two across it 1.93 each on average. These counts move charge from anions to cations, so they compare only between sites with like neighbours, and to about 0.03 electron. In our tests an imbalance of under 0.2 electron followed the gradient poorly.", "At Mn, Vzz is under 0.005 in size, and is counted as zero.", "Where the asymmetry is near 1, Vzz's sign and axis say little.", "The remaining notes are on the crystal's structure and ground state.", "The magnetic order is undecided, since the lowest states are too close to rank with confidence. The spins lie 9.2 Å or more apart and hardly couple, so they would be paramagnetic at all but the lowest temperatures.", "The gap depends on the order: in r²SCAN+U+rVV10 and on the same k-points, another state, with opposed spins and no net moment, has a gap that is 0.12 eV wider."]}, "run_times": {"this_property": ["r²SCAN+U+rVV10 single point with electric field gradients (15 atoms, 4×4×4 k-mesh, spin-polarised): 30 s on 16 vCPUs (Intel Xeon).", "r²SCAN+U+rVV10 single point (15 atoms, 4×4×4 k-mesh, spin-polarised): 30 s on 16 vCPUs (Intel Xeon).", "Together these used 16 vCPU-minutes."]}}